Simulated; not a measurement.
{"formula": "Hf4RuRh3", "space_group": "I4/mmm", "property": "electric field gradients and quadrupole couplings", "method": {"name": "r²SCAN", "program": "dft", "known_error": "In our tests on 74 crystals, 83 quadrupole couplings of various elements lay typically 10% from the measured ones, and within 25% four times in five, though small ones can be far off."}, "notes": ["The gradients are for atoms at rest. Vzz is the tensor's principal value of largest size. A coupling is the size of eQVzz/h, for the isotope's tabulated quadrupole moment Q (Stone, IAEA, INDC(NDS)-0833, 2021). A site's number counts its element's sites in the structure's order.", "Spin–orbit coupling is left out, which can move the gradients at and beside Hf. In our tests it moved some heavy elements' by next to nothing, and Bi's in Bi₂Se₃ by over half."], "caution": "Some of these results are doubtful; see the notes after them.", "values": {"sites": {"Hf": {"Vzz_1e21_V_per_m2": 5.15, "asymmetry": 0.13, "Vzz_axis": "at right angles to c", "isotope": "177Hf", "quadrupole_coupling_size_MHz": 420, "highest_NQR_line_MHz": 89.8}, "Ru": {"Vzz_1e21_V_per_m2": -0.09, "asymmetry": 0.0, "isotope": "101Ru", "quadrupole_coupling_size_MHz": 0.983, "highest_NQR_line_MHz": 0.295}, "Rh1": {"Vzz_1e21_V_per_m2": 0.97, "asymmetry": 0.0}, "Rh2": {"Vzz_1e21_V_per_m2": -0.63, "asymmetry": 0.0}}}, "structure": {"cell": {"a": 4.527, "c": 13.37}, "sites": [["Hf", "8g", 0, 0.5, 0.1247], ["Ru", "2a", 0, 0, 0], ["Rh", "2b", 0, 0, 0.5], ["Rh", "4e", 0, 0, 0.2447]], "relaxed_in": "r²SCAN", "starting_structure": "a calculated one from the Alexandria database"}, "ground_state": {"method": "r²SCAN", "program": "dft", "energy_above_hull_meV_per_atom": 60, "magnetic_order": "none"}, "notes_on_the_results": {"notes": ["Among the atoms of Hf, Vzz lies along 2 different directions.", "At Ru, Rh1 and Rh2, a coarser mesh of k-points may change the gradient by up to a quarter, or by 0.04 × 10²¹ V/m² where it is small."]}, "run_times": {"this_property": ["r²SCAN single point with electric field gradients (8 atoms, 3,087 k-points): 26 s on 16 vCPUs (Intel Xeon).", "r²SCAN single point with electric field gradients (8 atoms, 1,600 k-points): 53 s on 4 vCPUs (Intel Xeon).", "Together these used 10 vCPU-minutes."]}}